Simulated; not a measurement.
{"material": "amorphous Ge₂₇Se₅₇S₁₆", "family": "infrared chalcogenide glasses", "design": {"base": "Se", "second": "S", "second_percent": 16, "third": "Ge", "third_percent": 27, "fourth": null, "fourth_percent": 0}, "nominal_atomic_percent": {"Ge": 27.0, "S": 16.0, "Se": 57.0}, "method": "One cell of this glass, which learned potentials quenched from the melt and DFT then relaxed. One cell's values scatter about the glass's. The melts were cooled under a load, which was chosen to bring six trial glasses near their measured densities. So fast a quench leaves more disorder than a real glass has, and the composition may really crystallise or unmix. VASP then calculated the cells in r²SCAN+rVV10 at one k-point, without spin. A cell counts as relaxed if no force is over 0.15 eV/Å. A learned potential proposes how the ions follow a strain or a field, and directions in which it slides are pinned. That can leave one cell's modulus a fifth too high. The moduli are Voigt's averages, an upper bound. Neighbours are counted within 0.4 Å of the sum of their covalent radii but not across four-membered rings, and their means are over the atoms. The mean bond length averages each kind of bond's median. The formation energy is from the elements' crystals and molecules, whose runs had their own cutoff and k-meshes, with no correction. The electrons' responses are plain r²SCAN's. The spectrum is of independent electrons on a finer mesh, with the empty bands raised by HSE06's shift. Tauc's line is fitted where α is 100,000 to 400,000 per cm. The index is at 1550 nm, from that spectrum alone. The index leaves out the defects' absorption, below the Tauc gap or under 0.25 eV in r²SCAN. A nearly gapless cell's index can be a fifth from the others'.", "check_against_measurements": {"summary": "Against measurements on chalcogenide films and glasses, this method's mean error, and its root-mean-square error in a change, were: density 3% low and 4% (32 cases, and 1 with no value); Young's modulus 14% low and 20% (32 cases); index 7% high and 11% (18 cases); dielectric constant κ 4% high and 24% (8 cases, and 2 with no value); Tauc gap 22% low and 29% (27 cases). Over amorphous materials of all sorts, they were 1% high and 2% for 50 bond lengths, and 1% high and 13% for 53 coordination numbers. Between like materials the Tauc gap did no better than predicting no change. There were too few cases to judge dielectric constant κ. No formation energy or thermal conductivity was compared.", "properties": {"density": {"bar": "met", "least_change_taken_as_resolved": "10%"}, "Young's modulus": {"bar": "missed, with an error in a change of 20%, against a bar of 13% and 44% for predicting no change", "least_change_taken_as_resolved": "22%"}, "refractive index": {"bar": "missed, with an error in a change of 11%, against a bar of 3.5% and 22% for predicting no change", "least_change_taken_as_resolved": "13%"}, "mean bond length": {"bar": "missed, with an error in a change of 2.7% among films, against a bar of 2% and 22% for predicting no change", "least_change_taken_as_resolved": "4%"}, "mean coordination number": {"bar": "missed, with an error in a change of 13% (15% among films), against a bar of 10% and 69% for predicting no change", "least_change_taken_as_resolved": "17%"}}, "failed": {"Tauc gap, between like materials": "an error in a change of 29%, against a bar of 9% and 24% for predicting no change"}}, "atoms_in_the_cell": {"Ge": 27, "S": 16, "Se": 57}, "density_g_per_cm3": 3.816, "youngs_modulus_gpa": 14.547, "mean_coordination": 2.54, "mean_bond_length_angstrom": 2.339, "formation_energy_ev_per_atom": -0.185, "static_dielectric_constant": 6.813, "refractive_index": 2.31, "tauc_gap_ev": 2.043, "bulk_modulus_gpa": 11.18, "shear_modulus_gpa": 5.669, "electronic_dielectric_constant": 5.358, "hse06_gap_between_levels_at_gamma_ev": 2.277, "failures": [], "structure_from_the_learned_potential": {"cubic_cell_side_angstrom": 14.401, "positions_angstrom": {"Ge": [[9.288, 12.76, 8.106], [2.901, 12.083, 8.486], [4.37, 0.607, 12.453], [1.605, 14.007, 12.678], [9.219, 4.124, 7.697], [5.543, 0.232, 1.675], [10.789, 0.534, 2.645], [13.302, 0.056, 0.265], [5.49, 11.51, 3.371], [6.234, 13.578, 9.639], [10.323, 1.789, 13.665], [13.357, 3.546, 13.672], [11.562, 13.972, 5.783], [3.571, 0.07, 4.432], [11.818, 10.668, 6.646], [0.413, 4.8, 7.193], [12.508, 9.203, 3.331], [0.586, 4.381, 10.588], [7.75, 5.079, 4.72], [0.759, 8.447, 2.168], [9.13, 6.638, 12.906], [1.479, 5.676, 4.453], [9.541, 3.862, 10.594], [4.777, 3.171, 3.612], [10.792, 9.624, 0.179], [4.853, 9.425, 0.635], [7.478, 9.549, 13.504]], "S": [[3.563, 12.95, 12.675], [11.1, 14.054, 7.953], [7.755, 13.257, 11.243], [14.313, 10.417, 2.789], [3.374, 0.024, 2.201], [1.934, 8.883, 8.169], [7.771, 4.469, 9.371], [12.91, 12.213, 5.476], [8.106, 4.251, 1.155], [10.34, 7.435, 0.203], [12.402, 13.51, 2.049], [7.905, 8.139, 11.821], [1.422, 3.963, 3.002], [0.505, 12.966, 14.308], [4.887, 7.92, 6.704], [3.713, 2.142, 5.279]], "Se": [[9.655, 13.813, 4.388], [8.66, 2.217, 12.044], [12.784, 10.661, 8.803], [10.561, 10.199, 2.478], [3.582, 10.719, 2.174], [8.309, 6.949, 6.086], [6.828, 12.641, 1.764], [1.618, 8.669, 14.335], [13.639, 5.397, 5.231], [12.972, 1.39, 5.112], [3.609, 7.468, 0.175], [9.071, 5.474, 2.751], [5.016, 1.116, 10.21], [1.273, 11.631, 10.201], [10.91, 2.99, 8.876], [5.043, 11.538, 9.399], [9.226, 11.114, 13.629], [6.122, 9.853, 6.544], [12.81, 8.535, 11.713], [2.356, 7.752, 3.765], [14.309, 5.718, 13.777], [7.435, 14.183, 7.685], [7.293, 5.495, 13.964], [0.375, 2.504, 7.816], [5.184, 12.925, 5.238], [8.182, 3.04, 5.884], [2.606, 14.279, 7.6], [2.417, 1.793, 13.031], [2.092, 3.04, 9.347], [11.855, 0.195, 12.78], [5.424, 10.542, 13.008], [10.718, 5.719, 11.412], [14.1, 6.018, 9.106], [12.854, 10.126, 13.456], [2.63, 5.272, 6.479], [6.612, 1.768, 3.139], [6.776, 9.697, 4.313], [6.05, 1.26, 13.983], [11.374, 9.133, 9.987], [9.458, 10.893, 6.646], [11.611, 2.559, 3.578], [11.175, 3.811, 0.141], [14.392, 2.074, 0.808], [7.012, 8.698, 1.293], [13.4, 2.804, 11.411], [9.01, 11.732, 10.242], [1.774, 5.35, 12.391], [3.998, 8.051, 8.647], [9.129, 0.683, 0.979], [3.285, 3.88, 1.853], [0.487, 13.797, 10.602], [13.15, 7.177, 2.242], [12.347, 8.614, 5.616], [10.312, 6.055, 6.907], [2.312, 10.507, 6.776], [1.593, 13.717, 5.548], [5.473, 5.356, 4.214]]}}, "structure_relaxed_by_dft": {"cubic_cell_side_angstrom": 14.478, "positions_angstrom": {"Ge": [[9.354, 12.872, 8.214], [2.88, 12.209, 8.473], [4.363, 0.533, 12.494], [1.571, 14.088, 12.68], [9.206, 4.187, 7.749], [5.573, 0.201, 1.646], [10.861, 0.492, 2.651], [13.382, 0.047, 0.258], [5.525, 11.577, 3.407], [6.231, 13.602, 9.707], [10.393, 1.784, 13.742], [13.432, 3.548, 13.735], [11.638, 14.019, 5.819], [3.61, 0.083, 4.419], [11.887, 10.724, 6.769], [0.449, 4.85, 7.264], [12.617, 9.272, 3.426], [0.608, 4.422, 10.672], [7.811, 5.019, 4.614], [0.794, 8.492, 2.223], [9.251, 6.702, 13.008], [1.482, 5.713, 4.509], [9.632, 3.885, 10.664], [4.788, 3.182, 3.548], [10.88, 9.686, 0.25], [4.891, 9.523, 0.663], [7.562, 9.613, 13.643]], "S": [[3.495, 12.958, 12.575], [11.125, 14.225, 7.982], [7.732, 13.281, 11.343], [14.456, 10.462, 2.928], [3.398, 0.041, 2.174], [1.879, 9.048, 8.166], [7.802, 4.43, 9.487], [13.032, 12.267, 5.634], [8.068, 4.073, 0.953], [10.342, 7.508, 0.317], [12.492, 13.555, 2.045], [8.034, 8.229, 11.938], [1.405, 3.987, 3.052], [0.507, 13.037, 14.336], [4.875, 8.005, 6.704], [3.757, 2.172, 5.25]], "Se": [[9.76, 13.78, 4.392], [8.794, 2.149, 12.038], [12.821, 10.691, 8.945], [10.681, 10.274, 2.549], [3.603, 10.797, 2.209], [8.412, 6.979, 5.836], [6.879, 12.701, 1.803], [1.591, 8.735, 14.447], [13.72, 5.458, 5.318], [13.086, 1.309, 5.079], [3.618, 7.59, 0.168], [9.172, 5.033, 2.619], [5.049, 1.096, 10.273], [1.201, 11.771, 10.162], [11.019, 3.152, 8.874], [5.017, 11.584, 9.389], [9.311, 11.189, 13.803], [6.181, 9.893, 6.574], [12.708, 8.54, 11.85], [2.423, 7.749, 3.773], [14.357, 5.736, 13.872], [7.471, 14.246, 7.782], [7.379, 5.533, 13.948], [0.397, 2.552, 7.886], [5.2, 13.005, 5.264], [8.151, 3.073, 5.948], [2.667, 14.428, 7.618], [2.461, 1.766, 13.138], [2.105, 3.045, 9.437], [11.936, 0.201, 12.857], [5.522, 10.647, 13.127], [10.789, 5.783, 11.457], [14.241, 6.088, 9.185], [12.924, 10.159, 13.565], [2.667, 5.304, 6.531], [6.63, 1.768, 3.082], [6.846, 9.788, 4.344], [6.118, 1.091, 13.971], [11.31, 9.256, 10.137], [9.529, 10.978, 6.771], [11.629, 2.505, 3.668], [11.238, 3.824, 0.094], [14.447, 2.076, 0.819], [7.036, 8.718, 1.318], [13.484, 2.835, 11.471], [9.094, 11.848, 10.356], [1.764, 5.385, 12.515], [3.946, 8.228, 8.625], [9.193, 0.677, 0.986], [3.231, 3.929, 1.855], [0.42, 13.925, 10.603], [13.245, 7.238, 2.337], [12.391, 8.673, 5.711], [10.288, 6.122, 6.948], [2.21, 10.694, 6.754], [1.619, 13.87, 5.572], [5.543, 5.37, 4.074]]}}, "run_times": ["melt and quench on a learned NEP in LAMMPS, and an anneal on PET-MAD-S 1.6, 6 runs (100 atoms): 927 to 976 s each on 4 vCPUs (AMD EPYC).", "r²SCAN+rVV10 relaxation in VASP, 6 runs (100 atoms): 501 to 2,202 s each on 16 vCPUs (AMD EPYC, Intel Xeon).", "r²SCAN response to a field in VASP, 4 runs (100 atoms): 1,347 to 2,800 s each on 16 vCPUs (AMD EPYC).", "r²SCAN+rVV10 force constants in VASP, 4 runs (100 atoms): 714 to 1,052 s each on 16 vCPUs (AMD EPYC).", "r²SCAN+rVV10 elastic constants in VASP, 6 runs (100 atoms): 889 to 2,300 s each on 16 vCPUs (AMD EPYC, Intel Xeon).", "HSE06 levels in VASP, 4 runs (100 atoms): 203 to 416 s each on 16 vCPUs (AMD EPYC).", "r²SCAN optical spectrum in VASP, 4 runs (100 atoms): 730 to 1,051 s each on 16 vCPUs (AMD EPYC)."]}